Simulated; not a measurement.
{"formula": "MnInGaBr4", "space_group": "P2_1/m", "property": "relaxed structure and formation energy", "method": {"name": "r²SCAN+U+rVV10 (U = 1.7 eV on Mn)", "program": "dft", "known_error": "On oxides and halides with a U in our tests, it missed measured formation enthalpies by 0.03 eV per atom and volumes by 2% on average. Its competing phases and elements may have used any of our builds. Put on one zero, their energies agreed within 0.13 meV per atom in nine of ten, but about one magnetic run in fifty ended in another state."}, "notes": ["A learned potential took the relaxation's first steps, and DFT finished it. No distortion of lower symmetry was looked for, except any that an order of spins or orbitals brings, so the crystal may be unstable against one.", "The hull is built from a list of measured and predicted phases of these elements, in the same method. Most of those were relaxed by a learned potential and then loosely by DFT, which in a few left the potential's cell as it was.", "The energies of the metals with a U, and of O₂, F₂ and Cl₂, each have a shift that is fitted to measured formation enthalpies.", "A label such as Br1 counts that element's sites, in the structure's order.", "Our list of phases has no other structure of this formula, so none was compared.", "In our tests on five chlorides and bromides, the gap in r²SCAN with a U was up to 1.5 eV too narrow.", "r²SCAN+U+rVV10 can choose the wrong magnetic order, or give one to a crystal that really has none."], "caution": "Some of these results are doubtful; see the notes after them.", "values": {"formation_energy_eV_per_atom": -0.828, "energy_above_hull_meV_per_atom": 115, "band_gap_eV": 2.9, "gap_is_direct": true, "least_direct_gap_eV": 2.9, "density_g_per_cm3": 4.19, "volume_Å3_per_atom": 31.62, "magnetic_order": "antiferromagnetic", "kind_of_order_is_decided_in_this_method": true, "net_moment_μB_per_formula_unit": 0.0, "dimensions_of_bonding": 3, "is_polar": false, "nearest_neighbours_Å": {"Mn–Br": 2.48, "Ga–Br": 2.96, "In–Br": 3.19}, "neighbours": {"Mn": "4 Br (1 at 2.48, 1 at 2.50 and 2 at 2.52 Å) [MnBr₄ tetrahedron, angles 98 to 121°]", "In": "6 Br at 3.19 to 3.42 Å [distorted InBr₆ trigonal prism; 2 more Br at 3.84 Å]", "Ga": "6 Br at 2.96 to 3.54 Å [distorted GaBr₆ trigonal prism; 2 more Br at 3.99 Å]", "Br1": "1 Mn at 2.48 Å, 1 In at 3.19 Å and 1 Ga at 3.54 Å", "Br2": "1 Mn at 2.50 Å, 1 Ga at 3.03 Å and 1 In at 3.25 Å", "Br3": "1 Mn at 2.52 Å, 2 Ga at 2.96 and 3.32 Å and 2 In at 3.35 and 3.42 Å"}, "shortest_distances_of_other_pairs_Å": {"Mn–Ga": 3.7, "Mn–In": 3.97}, "lowest_mixture_of_other_formulas": [{"formula": "InGaBr3", "space_group": "P2_1/c", "share_of_atoms": 0.357, "formation_energy_eV_per_atom": -0.829, "structure_is_from": "OQMD"}, {"formula": "MnInBr3", "space_group": "Pnma", "share_of_atoms": 0.357, "formation_energy_eV_per_atom": -1.054, "structure_is_from": "the Materials Project"}, {"formula": "MnBr2", "space_group": "P-3m1", "share_of_atoms": 0.214, "formation_energy_eV_per_atom": -1.259, "structure_is_from": "the Materials Project"}, {"formula": "Ga", "share_of_atoms": 0.071}], "energy_above_that_mixture_meV_per_atom": 115}, "structure": {"cell": {"a": 7.298, "b": 7.328, "c": 8.656, "beta": 107}, "sites": [["Mn", "2e", 0.2481, 0.25, 0.3186], ["In", "2e", 0.7615, 0.25, 0.9609], ["Ga", "2e", 0.7778, 0.25, 0.4632], ["Br", "2e", 0.3999, 0.25, 0.0969], ["Br", "2e", 0.4461, 0.25, 0.6076], ["Br", "4f", 0.0109, 0.5099, 0.2684]], "relaxed_in": "r²SCAN+U+rVV10 (U = 1.7 eV on Mn)", "before_relaxation": {"source": "a calculated one from the Alexandria database", "space_group": "P2_1/m", "cell": {"a": 7.405, "b": 7.726, "c": 8.927, "beta": 107.69}, "sites": [["Mn", "2e", 0.2343, 0.25, 0.3098], ["In", "2e", 0.7624, 0.25, 0.9415], ["Ga", "2e", 0.7713, 0.25, 0.4532], ["Br", "2e", 0.4437, 0.25, 0.1392], ["Br", "2e", 0.4472, 0.25, 0.5863], ["Br", "4f", 0.0126, 0.5032, 0.2527]]}}, "notes_on_the_results": {"notes": ["The crystal's relaxation moved far from the starting structure.", "Through its 4 Br, Mn shares edges with 1 In and 2 Ga, and corners with 4 In and 2 Ga. Through its 6 Br, In shares faces with 2 Ga, edges with 1 Mn and 2 In, and corners with 4 Mn and 4 Ga. Through its 6 Br, Ga shares faces with 2 In, edges with 2 Mn and 2 Ga, and corners with 2 Mn and 4 In.", "The formation energy is relative to Mn's fitted energy, fcc In, α-Ga and solid Br₂.", "Occupations of the d shells' natural orbitals, out of 1 for each spin, with U = 1.7 eV on Mn: Mn, majority 1.00 × 3, 0.99 × 2 and minority 0.08 × 2, 0.07, 0.04, 0.03.", "The band gap is direct, at the zone-boundary point k = (0.5, 0, 0). Here k is in the reciprocal axes of the conventional cell."]}, "run_times": {"relaxation_and_ground_state": ["The learned potential PET-OMat, first guess at the structure, which DFT may not use (14 atoms): 9 s on 4 vCPUs (Intel Xeon).", "r²SCAN+U+rVV10 single point, 9 runs (spin-polarised): from 7 s to 15 s (both of those: 28 atoms, 12 k-points, light settings) on 16 vCPUs, summing to 99 s.", "r²SCAN+U+rVV10 single point, 4 runs (14 atoms, 24 k-points, spin-polarised, light settings): 17 to 20 s each on 4 vCPUs (Intel Xeon), summing to 75 s.", "r²SCAN+U+rVV10 relaxation, 3 runs (14 atoms, spin-polarised): from 27 s to 57 s (both of those: 90 k-points, 2 steps) on 16 vCPUs (Intel Xeon), summing to 2.4 min.", "r²SCAN+U+rVV10 single point with band energies, 2 runs (14 atoms, 90 k-points, spin-polarised): 32 s (bands at 15 k-points) and 50 s (bands at 75 k-points) on 16 vCPUs (Intel Xeon).", "Together these used 91 vCPU-minutes."]}}